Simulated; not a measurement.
{"formula": "Mg2NbRh3", "space_group": "P4/mmm", "property": "optical response and colour of a metal", "method": {"name": "r²SCAN", "program": "dft", "known_error": "In our tests on 21 metals, its reflectance near 633 nm missed the measured one by 4 percentage points in the median, but by 19 to 28 in copper, TiN and AuAl₂, and in an earlier test by 38 in VN."}, "notes": ["The spectrum is that of independent particles, without local fields or spin–orbit coupling. The free electrons' damping isn't calculated, but taken as 0.1 eV. The transitions between bands are smeared by 0.1 eV, and their lifetimes, which would smooth peaks and dips, are left out.", "A reflectance is a flat surface's at normal incidence, and the colour is that of its mirror reflection in daylight. They and ε are means over polarisations. The film is free-standing and has that mean ε, and the sunlight is AM1.5G. The sphere is far smaller than the wavelength, and a value for a range is a mean over photon energy. The dip is the lowest clear local minimum from 390 to 750 nm, and its place is only rough.", "The lowest plasmon is taken as the first energy at which ε₁ rises through zero with an ε₂ under 2, or under 5 if that zero is sharp. The strongest peak of energy loss can lie far higher. Over 8 eV ε₁ often grazes zero, so the plasmon can be many eV wide, and another zero could have counted. Its energy hasn't been tested against measurement."], "values": {"unscreened_plasma_energy_of_free_electrons_eV": 2.91, "polarisation_of_plasmon_and_onset": "none, as they are those of the mean ε", "lowest_plasmon_eV": 13.82, "interband_onset_eV": null, "reflectance_percent": {"450 nm": 48, "550 nm": 52, "633 nm": 50, "650 nm": 51}, "permittivity_at_633_nm": {"ε1": 1.2, "ε2": 17}, "dip_in_reflectance": {"wavelength_nm": 600, "reflectance_percent": 49}, "interband_ε2": {"0.5 eV": 58, "0.75 eV": 45, "1 eV": 51, "1.25 eV": 45, "1.5 eV": 28, "2 eV": 17, "3 eV": 17, "5 eV": 9.1}, "colour_CIELAB": {"L*": 77, "a*": -3, "b*": 2, "C*": 4}, "sunlight_absorbed_by_an_opaque_piece_percent": 42, "daylight_through_a_10_nm_film_percent": 24, "width_of_hyperbolic_range_eV": 0.0, "absorption_of_a_small_sphere_in_water_um2_per_um3": {"400 to 700 nm": 14, "700 to 1350 nm": 4.6}, "mean_interband_ε2_from_800_to_2500_nm": 45}, "structure": {"cell": {"a": 3.165, "c": 9.198}, "sites": [["Mg", "2g", 0, 0, 0.3427], ["Nb", "1a", 0, 0, 0], ["Rh", "1d", 0.5, 0.5, 0.5], ["Rh", "2h", 0.5, 0.5, 0.1591]], "relaxed_in": "r²SCAN", "starting_structure": "a calculated one from the Alexandria database"}, "ground_state": {"method": "r²SCAN", "program": "dft", "energy_above_hull_meV_per_atom": 48, "magnetic_order": "none"}, "notes_on_the_results": {"notes": ["The mean ε₁ first rises through zero at 0.49 eV, but with an ε₂ of 65 that is too damped to count as a plasmon. The lowest zero that is sharp, or has little loss, is the plasmon at 13.82 eV.", "Up to 8 eV, the mean ε₂ of the transitions between bands has a local peak of 16 at 4.0 eV. It is already over 1 at 0.3 eV, the lowest energy that is looked at, so no onset is given. A clear window, in which it stays under 1 just above the plasmon, is looked for only where the plasmon lies under 5 eV.", "At 633 nm, by axis, ε is 3.4 + 16i across c and −3.1 + 19i along c. Depending on the polarisation, it reflects 47% across c and 56% along c, a contrast of 10 points by the unrounded values.", "The absorption of a small sphere of it in water has no strong, clear peak between 0.5 and 5 eV, but rises to 57 μm² per μm³ by 5 eV. The sphere's plasmon needs ε₁ near −3.5 and a small ε₂.", "From 2.19 eV to 2.67 eV, ε₁ is negative for one polarisation and positive for another, and that is the widest of several such stretches. But to count as hyperbolic it has to be larger in size than ε₂ in both, and no such range is 0.05 eV wide. Within that stretch it comes nearest at 2.35 eV, where ε is 4.2 + 20i across c and −4.3 + 19i along c.", "The remaining notes are on the crystal's structure and ground state.", "The crystal lies 48 meV per atom above another structure of this formula, one built by analogy with a form of Mg₂Rh₃Bi, in space group P-3m1."]}, "run_times": {"this_property": ["r²SCAN single point with independent-particle optics (6 atoms, 726 k-points, 363-point k-mesh for the optics, 92 bands, k·p interpolation between the k-points): 39 s on 4 vCPUs (Intel Xeon)."]}}